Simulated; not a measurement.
{"fragment": "CH3CCH", "formula": "C3H4", "face": "HfN(100)", "about": "Part of a network of reactions for the thermal atomic layer deposition of HfN on itself. The slab was cut from the crystal at rev-vdW-DF2's lattice (a = 4.529 Å), and is 6.9 Å thick, with its lowest 50% of atoms held and Hf and N outermost. In rev-vdW-DF2 it had the lowest surface energy of 6 endings with the film's own formula, of 6 low-index faces that aren't polar, each in its smallest cell. In rev-vdW-DF2's tests of this slab with Cl, CO and an adatom, a finer k-mesh than the energies' moved an energy of adsorption by up to 0.02 eV (1.1%), a wider cell (where the site was the same) by 0.01 eV (0.6%), and more held layers by 0.07 eV (3.0%), where the percentages are of those energies' mean size. Its low work function can bring the program's warning of density in the vacuum, but 7.5 Å more vacuum moved the energies of NH₃, NH₂ and Br by at most 0.001 eV (0.1% of their binding). Vibrations are taken on a rigid slab, so by the reduced mass the stretch of a bond to one of its N, other than H's, can be a quarter or more too low.", "method": "Plane-wave PAW DFT. rev-vdW-DF2 made the structures and vibrations, from starts that learned potentials proposed, and r²SCAN+rVV10, optB88-vdW and RPBE are single points on those structures. optB88-vdW is close kin to rev-vdW-DF2, so their agreement shows little, and RPBE has no dispersion, so it binds large fragments too weakly. A star marks what is adsorbed. Each fragment is alone in its cell on a clean face, where a film that grows is crowded and rough. Energies are electronic, with no zero-point energy unless they say so. The slab is Hf40N40, with its lowest 40 atoms held, in a cell of 1.03 nm² by 25 Å, with a dipole correction. Its k-mesh is 2×2 shifted for structures and 3×3 for energies, which are extrapolated from a Gaussian smearing of 0.2 eV. Each energy had a search for lower electronic states. rev-vdW-DF2's also tested for a magnet, and the other methods have spin only where it found one. Free molecules and solids were relaxed in rev-vdW-DF2 too, in cells and meshes of their own, and each method has one cutoff for them and the slab. Atoms count as bonded within 1.22 times the sum of their covalent radii plus 0.1 Å, and hollows of different stacking aren't told apart. Wavenumbers are with the slab held still, so by the reduced mass the stretch of a bond to one of its atoms is too low, by up to about half where that atom is much the lighter.", "search": "The learned potential PET-MAD relaxed 112 starts, which were made by docking it at random sites. It then tried 64 changes to the lowest. Another learned potential relaxed 144 more starts. DFT relaxed 5 of the proposed structures.", "known_errors": ["Against 9 binding energies of H, O and small molecules on Ru, Rh and Ir, derived from measurements, the mean absolute error was 0.33 eV (29% of the mean size) in rev-vdW-DF2, 0.49 (43%) in r²SCAN+rVV10, 0.33 (29%) in optB88-vdW and 0.29 (25%) in RPBE. In rev-vdW-DF2, all of them were too strong. RPBE's error is mostly that of NH₃ and two alkanes, which it binds too weakly or not at all. In rev-vdW-DF2, 7 differences between them of over 0.2 eV (0.61 on average) were 25% off, and 100% had the right sign. So rev-vdW-DF2 missed our pass mark (0.2 eV and 25%, with differences under 50% off and 85% right in sign). Trends between faces are barely tested. No measured case had a halogen, a precursor or a large ligand, or was on Mo or a compound.", "A random 75 early fragments were searched again, about three times as hard and from another seed. In rev-vdW-DF2 that found a state over 0.1 eV lower (3% of a mean formation energy) in 6 of them, by at most 0.8 eV. The larger ones among them had had about 50 to 65 starts on PET-MAD, where later ones have 112."], "adsorption_energy_eV": {"reaction": "CH3CCH(g) → CH3CCH*", "rev-vdW-DF2": -1.65, "r²SCAN+rVV10": -2.1, "optB88-vdW": -1.84, "RPBE": -1.19, "range": "0.91 eV, 54% of their mean size (0.45 eV without RPBE)", "signs": "agree"}, "formation_energy_eV": {"reaction": "3 CH4(g) → CH3CCH* + 4 H2(g)", "rev-vdW-DF2": 3.18, "r²SCAN+rVV10": 3.21, "optB88-vdW": 2.93, "RPBE": 3.77, "range": "0.84 eV, 26% of their mean size (0.28 eV without RPBE)", "signs": "agree"}, "desorption": {"about": "Whole, by detailed balance with an ideal gas, assuming that every collision sticks with no barrier, on 15 sites a nm². It may react sooner. The adsorbate's atoms vibrate harmonically on a rigid slab, with imaginary modes and those under 50 cm⁻¹ raised to that, which understates the entropy of what is loosely bound.", "°C": [200, 300, 400], "rev-vdW-DF2_zero_point_change_on_adsorbing_eV": 0.02, "free_energy_of_adsorption_at_10_Pa_eV": {"rev-vdW-DF2": [-0.44, -0.19, 0.06], "r²SCAN+rVV10": [-0.88, -0.63, -0.38], "optB88-vdW": [-0.62, -0.37, -0.12], "RPBE": [0.02, 0.28, 0.52]}, "log10_rate_constant_per_s": {"rev-vdW-DF2": [-0.5, 2.4, 4.5], "r²SCAN+rVV10": [-5.3, -1.5, 1.2], "optB88-vdW": [-2.5, 0.8, 3.1], "RPBE": [4.4, 6.5, 8.0], "range": [9.7, 8.0, 6.8], "range_without_RPBE": [4.8, 3.9, 3.3]}}, "in_rev-vdW-DF2": {"bonded": "C to 1 Hf (×2)", "bonds_to_the_slab_Å": {"C1–Hf(s)": [2.27], "C3–Hf(s)": [2.3]}, "own_bonds_Å": {"C1–H2": 1.11, "C1–C3": 1.37, "C3–C4": 1.51, "C4–H5": 1.11, "C4–H6": 1.11, "C4–H7": 1.11}, "bader_charge_e": -1.13, "bader_charges_e": {"C1": -0.55, "H2": -0.04, "C3": -0.47, "C4": 0.01, "H5": -0.03, "H6": -0.03, "H7": -0.02}, "work_function_eV": {"clean": 2.87, "with_it": 3.52}, "d_band_centre_of_the_bonded_atoms_when_clean_eV": 1.44, "largest_move_of_a_slab_atom_Å": 0.28, "wavenumbers_cm-1": "68 130 144 177 182 309 358 559 738 910 992 1012 1147 1328 1384 1415 1436 2806 2869 2921 2932", "poses_and_their_eV_above_it_on_the_structures_mesh": [["C to 1 Hf (×2)", 0.0], ["C to 2 Hf; C to 1 Hf", 0.04], ["C to 2 Hf (×2)", 0.18]], "structure_Å": "C1 0.00 0.00 2.21; H2 0.49 0.17 3.20; C3 -1.30 -0.43 2.24; C4 -2.03 -0.67 3.55; H5 -2.40 -1.71 3.62; H6 -2.93 -0.03 3.63; H7 -1.39 -0.48 4.43; Hf(s) 0.88 0.29 0.14; Hf(s) -2.14 -0.71 0.12"}, "run_times": ["a search for a fragment's poses with the learned potential PET-MAD (87 atoms): 481 s on 16 vCPUs (Intel Xeon).", "relaxations with a learned potential, and not DFT (87 atoms): 16 s on one shared H100.", "rev-vdW-DF2 relaxation of a slab, 6 runs (80 to 87 atoms): 41 to 351 s each on 16 vCPUs (AMD EPYC, Intel Xeon).", "rev-vdW-DF2 single point on a slab, with a search for lower electronic states, 4 runs (80 to 87 atoms): 50 to 1,312 s each on 16 vCPUs (AMD EPYC, Intel Xeon).", "r²SCAN+rVV10 single point on a slab, with a search for lower electronic states, 2 runs (80 to 87 atoms): 185 to 380 s each on 16 vCPUs (AMD EPYC, Intel Xeon).", "optB88-vdW single point on a slab, with a search for lower electronic states, 2 runs (80 to 87 atoms): 68 to 201 s each on 16 vCPUs (AMD EPYC, Intel Xeon).", "RPBE single point on a slab, with a search for lower electronic states, 2 runs (80 to 87 atoms): 60 to 166 s each on 16 vCPUs (AMD EPYC, Intel Xeon).", "rev-vdW-DF2 force constants of an adsorbate by finite differences in the DFT code, 2 runs (87 atoms): 539 to 622 s each on 16 vCPUs (AMD EPYC, Intel Xeon)."]}